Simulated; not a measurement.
{"formula": "Sr2AuGeSi2", "space_group": "Fmmm", "property": "Bader charges", "method": {"name": "r²SCAN, with Bader's analysis of the density", "program": "our DFT code", "known_error": "In our tests on over 100 crystals, our DFT code's and VASP's mean charges of an element differed by 0.01 e in the median, and by about 0.3 e at most, in perchlorates, where our DFT code's match a calculation with all the electrons."}, "notes": ["A Bader charge is not an oxidation state: in a salt it's usually smaller, and in an alloy it also counts how the atoms share the space.", "Our own script averages the atoms' charges, and gives any maximum of the density on a bond between two like atoms of a non-metal or metalloid to those atoms.", "Electrons between the atoms, as in an electride, count as an atom's unless the density has a maximum there.", "The values leave out spin–orbit coupling."], "values": {"mean_charges_e": {"Sr": 1.41, "Au": -1.26, "Ge": -0.81, "Si": -0.37}, "mean_basin_volumes_Å3": {"Sr": 19.4, "Au": 30.5, "Ge": 27.1, "Si": 23.9}}, "structure": {"cell": {"a": 8.455, "b": 9.328, "c": 14.628}, "sites": [["Sr", "8f", 0.25, 0.25, 0.25], ["Sr", "8h", 0, 0.2466, 0], ["Au", "8i", 0, 0, 0.3388], ["Ge", "8i", 0, 0, 0.1634], ["Si", "16n", 0.2486, 0, 0.0804]], "relaxed_in": "r²SCAN", "starting_structure": "a calculated one from the Open Quantum Materials Database"}, "ground_state": {"method": "r²SCAN", "program": "our DFT code", "energy_above_hull_meV_per_atom": 0, "magnetic_order": "none"}, "run_times": {"this_property": ["Our DFT code, r²SCAN single point with Bader charges (12 atoms, 360 k-points): 13 s on 16 vCPUs (AMD EPYC)."]}}